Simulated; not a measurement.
{"formula": "BaCaAu3", "space_group": "Cmcm", "property": "plasma frequency and Fermi velocity", "method": {"name": "r²SCAN", "program": "The DFT code and BoltzTraP2 26.3.1", "known_error": "In our tests on 28 metals, its plasma frequencies missed the measured ones by 13% in the median and were mostly too high, most of all in the magnets Fe and FeSn, at 1.7 and 2.6 times the measured."}, "notes": ["BoltzTraP2 interpolated the bands from 162 irreducible k-points. The sums over the Fermi surface are at 300 K, without spin–orbit coupling. The plasma frequency is Drude's, unscreened. All electrons are taken to have one mean free path λ, which isn't calculated. Correlations that make electrons heavier are left out."], "values": {"plasma_frequency_eV": 3.54, "rms_fermi_velocity_1e5_m_per_s": 5.7, "resistivity_times_mean_free_path_1e-16_ohm_m2": 24.2, "lowest_plasma_frequency_eV": 3.24, "highest_plasma_frequency_eV": 4.03, "resistivity_times_mean_free_path_along_best_axis_1e-16_ohm_m2": 18.4, "resistivity_times_mean_free_path_along_worst_axis_1e-16_ohm_m2": 29.9}, "structure": {"cell": {"a": 4.114, "b": 28.327, "c": 4.659}, "sites": [["Ba", "4c", 0, 0.0754, 0.25], ["Ca", "4c", 0, 0.793, 0.25], ["Au", "4c", 0, 0.3727, 0.25], ["Au", "4c", 0, 0.4725, 0.25], ["Au", "4c", 0, 0.6859, 0.25]], "relaxed_in": "r²SCAN", "starting_structure": "a calculated one from the Alexandria database"}, "ground_state": {"method": "r²SCAN", "program": "dft", "energy_above_hull_meV_per_atom": 11, "magnetic_order": "none"}, "notes_on_the_results": {"notes": ["The plasma frequency is 4.03 eV along c, 3.30 along b and 3.24 along a, with a root mean square of 3.54. On their own k-mesh, these sums have 0.40 states per eV and atom at the Fermi level.", "The resistivity times λ is 18.4 × 10⁻¹⁶ Ω m² along c, 27.7 along b and 29.9 along a, with a harmonic mean of 24.2."]}, "run_times": {"this_property": ["r²SCAN single point with band energies, 3 runs (10 atoms, 200 k-points): from 12 s (bands at 162 k-points) to 38 s (bands at 320 k-points) on 16 vCPUs (AMD EPYC), summing to 65 s.", "BoltzTraP2, band interpolation and Boltzmann transport, 2 runs (10 atoms, 7 bands): 6 s (81 irreducible k-points) and 6 s (162 irreducible k-points) on 4 vCPUs (AMD EPYC).", "Together these used 18 vCPU-minutes."]}}